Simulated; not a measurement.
{"formula": "LaCe2O4I", "space_group": "P4/mmm", "property": "refractive index and optical absorption", "method": {"name": "r²SCAN+U by independent particles, moved to HSE06's gap, without excitons, local fields, phonons or spin–orbit coupling", "program": "dft", "known_error": "We have no test on magnets, and in our tests on 54 other crystals with direct gaps over 1.2 eV, it missed the refractive index measured below the gap by 3% on average."}, "notes": ["Spin–orbit coupling, which is left out, splits a partly filled f shell, and may change the gap and this spectrum markedly.", "The onsets share the error of HSE06's gap. We have no test on such magnets, and in our tests on 44 magnetic insulators of 3d metals HSE06 missed the measured gap by 0.7 eV on average.", "The remaining notes are on the crystal's structure and ground state.", "In our tests on UO₂, CeO₂ and CeF₃, the gap in r²SCAN+U was about 1 to 3 eV too narrow (against the measured gaps in Chen and Kaltsoyannis, J. Phys. Chem. C 126, 11426, 2022; Lukens et al., Chemical Science, 2023; and Itoh et al., Journal of Luminescence, 2009).", "r²SCAN+U can choose the wrong magnetic order, or give one to a crystal that really has none."], "caution": "The crystal's structure or ground state is in some doubt; see the notes after the results.", "structure": {"cell": {"a": 4.121, "c": 9.766}, "sites": [["La", "1a", 0, 0, 0], ["Ce", "2h", 0.5, 0.5, 0.2526], ["O", "4i", 0, 0.5, 0.1516], ["I", "1b", 0, 0, 0.5]], "relaxed_in": "r²SCAN+U (U = 1 eV on Ce)", "starting_structure": "a calculated one from the Alexandria database"}, "values": {"refractive_index_at_long_wavelengths": 2.04, "electronic_permittivity": 4.15, "refractive_index_at_589_nm": 2.1, "refractive_index_at_589_nm_by_polarisation": {"across c": 2.14, "along c": 2.01}, "birefringence_at_long_wavelengths": 0.101, "birefringence_at_589_nm": 0.126, "abbe_number": null, "onset_of_direct_absorption_at_1_per_μm_eV": 2.94, "onset_above_band_gap_eV": 1.04, "onset_of_direct_absorption_at_10_per_μm_eV": 5.97, "direct_absorption_at_589_nm_per_μm": 0, "efficiency_of_an_ideal_solar_cell_0.5_μm_thick_by_direct_absorption_percent": 5.7}, "ground_state": {"method": "r²SCAN+U", "program": "dft", "energy_above_hull_meV_per_atom": 27, "magnetic_order": "ferromagnetic", "kind_of_order_is_decided_in_this_method": false}, "notes_on_the_results": {"notes": ["Every transition is moved up by 1.32 eV, which makes the least direct gap 1.90 eV, as in HSE06. That is also its band gap. The spectrum's run in the DFT code moved the transitions up by 1.12 eV, and our own script moved them from there to HSE06's direct gap, keeping their dipoles and finding the change in ε₁ by the Kramers–Kronig relation.", "The transition across r²SCAN+U's least direct gap, at M, is forbidden or nearly so: its Kane energy 2|p|²/m is under 0.01 eV. No transition at that point up to 3.0 eV higher has a mean Kane energy of 1 eV.", "Direct absorption that is under 1 per μm, but can still matter in a thick piece, begins at the least direct gap of 1.90 eV.", "Some polarisation reaches 1 per μm at 2.88 eV, and at 3.55 eV all of them do, a spread of 0.67 eV. By axis, it is first reached at 2.88 eV across c and 3.55 eV along c. In between, the strongest absorption falls back to 0.49 per μm, at 3.06 eV.", "Up to 9 eV, the mean ε₂, smoothed by 0.1 eV, has 5 peaks, of which the lowest in energy and the most prominent are 0.51 at 3.4 eV, 0.41 at 4.4 eV, 6.1 at 7.2 eV and 6.1 at 7.8 eV.", "The mean index rises by 0.0464 from 656 to 486 nm, for an Abbe number of 23.7, which doesn't count, since the crystal absorbs at or near those wavelengths.", "The mean indices, the absorption, its onsets and the efficiency are from n and k averaged over the three principal polarisations, whose permittivities are the eigenvalues of the complex tensor. The electronic permittivity is the mean of those eigenvalues in the static limit, and so needn't be the mean index squared.", "Sunlight (AM1.5G) offers 17.0 mA/cm² above the band gap of 1.90 eV, of which a film 500 nm thick on a mirror, with no reflection at its front, absorbs 4.0. With only the radiative loss of a perfect absorber with that gap, a film's efficiency would be 5.7%. That is as uncertain as the absorption near the edge.", "The shift exceeds the gap that it corrects, so the strength of the absorption near the edge is uncertain. Where that absorption is strong, the index is uncertain too, even at long wavelengths. In a magnet one shift for all transitions is crude, and those within an ion's own shell, which colour many such crystals, are missing. If p, d or f levels of I form a band edge, spin–orbit coupling mixes them, which can brighten a weak or forbidden transition, though not one that parity forbids, and can shrink the spread between polarisations. r²SCAN+U misplaces the f levels of La and Ce, so the transitions from or to them are unreliable.", "The remaining notes are on the crystal's structure and ground state.", "The magnetic order is undecided, since the lowest states are too close to rank with confidence."]}, "run_times": {"this_property": ["HSE06 single point with band energies, 2 runs (8 atoms, 75 k-points, bands at 5 k-points, spin-polarised): 2.5 to 3.8 min each on 16 vCPUs (Intel Xeon).", "PBEsol+U single point (8 atoms, 16 k-points, spin-polarised): 11 s on 4 vCPUs (Intel Xeon).", "PBEsol+U single point (8 atoms, 16 k-points, spin-polarised): 5 s on 16 vCPUs (Intel Xeon).", "PBEsol+U search for the lowest filling of the orbitals (8 atoms, 16 k-points, spin-polarised, light settings): 25 s on 4 vCPUs (Intel Xeon).", "r²SCAN+U single point with independent-particle optics, 2 runs (8 atoms, 256 k-points, spin-polarised): 80 s (1 k-point for the optics, 48 empty bands) and 16 min (69 empty bands, k·p interpolation between the k-points) on 4 vCPUs (Intel Xeon).", "Together these used 2.9 vCPU-hours.", "Of these, the runs added for a hybrid functional (methods run: HSE06, PBEsol+U) used 1.7 vCPU-hours.", "Of these, the runs added for an absorption spectrum (methods run: r²SCAN+U) used 70 vCPU-minutes.", "A calculation may also rest on runs that weren't added for it."]}}